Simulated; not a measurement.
{"formula": "Ba2YInSe5", "space_group": "Cmc2_1", "property": "relaxed structure and ground state", "method": {"name": "revPBE+D3", "program": "dft", "in_general": "The crystal is relaxed with density functional theory in a plane-wave PAW code, using revPBE+D3, with spin. That is revPBE, a GGA functional, with the D3(BJ) correction for dispersion forces. DFT starts from a learned potential's guess (PET-MAD or PET-OMat) where that lies near the starting structure, and from the starting structure too where the guess goes far. A few collinear magnetic orders are tried wherever a moment survives, and the relaxation keeps the starting symmetry unless such an order lowers it. All this is at 0 K, for perfectly ordered crystals, without zero-point energy, spin–orbit coupling or a Hubbard U."}, "structure": {"cell": {"a": 4.242, "b": 18.562, "c": 13.218}, "sites": [["Ba", "4a", 0, 0.1176, 0], ["Ba", "4a", 0, 0.1332, 0.3689], ["Y", "4a", 0, 0.2107, 0.6664], ["In", "4a", 0, 0.4512, 0.2449], ["Se", "4a", 0, 0.0495, 0.6288], ["Se", "4a", 0, 0.2914, 0.0253], ["Se", "4a", 0, 0.3125, 0.3157], ["Se", "4a", 0, 0.3589, 0.6821], ["Se", "4a", 0, 0.4937, 0.9208]], "relaxed_in": "revPBE+D3", "starting_structure": "a measured one from the Crystallography Open Database", "before_relaxation": {"space_group": "Cmc2_1", "cell": {"a": 4.252, "b": 18.74, "c": 13.271}, "sites": [["Ba", "4a", 0, 0.1171, 0], ["Ba", "4a", 0, 0.1325, 0.3682], ["Y", "4a", 0, 0.211, 0.6635], ["In", "4a", 0, 0.4481, 0.2447], ["Se", "4a", 0, 0.0502, 0.6319], ["Se", "4a", 0, 0.291, 0.0235], ["Se", "4a", 0, 0.313, 0.3119], ["Se", "4a", 0, 0.357, 0.6816], ["Se", "4a", 0, 0.4951, 0.9156]]}}, "values": {"volume_Å3_per_atom": 28.91, "density_g_per_cm3": 5.57, "formation_energy_eV_per_atom": -1.685, "band_gap_eV": 1.19, "least_direct_gap_eV": 1.19, "magnetic_order": "none"}, "measured": ["Measured at 153 K: a = 4.252 Å, b = 18.740 Å and c = 13.271 Å (Yin et al., Inorganic Chemistry, 2012; COD 4329518). The relaxed volume is 1.6% smaller. In the measured cell, the relaxed fractional coordinates put every atom within 0.06 Å of its measured place."], "notes_on_the_results": {"notes": ["Relaxed Ba₂YInSe₅: space group Cmc2_1, 18 atoms in the primitive cell, 28.91 Å³ per atom, 5.57 g/cm³", "Neighbours: Ba1 and Ba2 have 8 Se at 3.24 to 3.77 Å. Y has 6 Se at 2.76 to 3.03 Å [YSe₆ octahedron, angles 83 to 97°]. In has 4 Se (1 at 2.54, 2 at 2.62 and 1 at 2.74 Å) [InSe₄, with angles of 94, 101, 108 and 123°]. Se1 has 2 In at 2.62 Å (108° apart), 1 Y at 3.03 Å and 2 Ba at 3.54 and 3.77 Å. Se2 has 2 Y at 2.83 Å (97° apart) and 3 Ba (1 at 3.24 and 2 at 3.28 Å). Se3 has 1 In at 2.74 Å, 2 Y at 2.93 Å and 3 Ba (1 at 3.40 and 2 at 3.48 Å). Se4 has 1 Y at 2.76 Å and 4 Ba (2 at 3.24 and 2 at 3.26 Å). Se5 has 1 In at 2.54 Å and 4 Ba (2 at 3.24 and 2 at 3.30 Å). The shortest Y–In distance is 3.82 Å.", "Formation energy: −1.685 eV per atom, from bcc Ba (space group Im-3m), hcp Y (space group P6_3/mmc), fcc In (space group Fm-3m, not its usual form) and trigonal Se (space group P3_121).", "Magnetism: no moments survive from a start with parallel spins.", "Band gap (revPBE+D3): 1.19 eV, direct, at Γ."]}, "run_times": {"this_calculation": ["revPBE+D3 single point, 2 runs (18 atoms): 39 s (80 k-points) and 55 s (20 k-points, spin-polarised) on 4 vCPUs (AMD EPYC).", "revPBE+D3 relaxation (18 atoms, 20 k-points, 9 steps): 53 s on 4 vCPUs (AMD EPYC).", "revPBE+D3 single point with band energies (18 atoms, 20 k-points, bands at 48 k-points): 22 s on 16 vCPUs (Intel Xeon).", "revPBE+D3 single point with band energies (18 atoms, 20 k-points, bands at 4 k-points): 17 s on 4 vCPUs (AMD EPYC).", "s-dftd3, D3 dispersion energies at several volumes (18 atoms): 1 s on 4 vCPUs (AMD EPYC).", "Together these used 17 vCPU-minutes."]}}